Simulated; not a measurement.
{"formula": "PbCdOCl2", "space_group": "P2_1/c", "property": "lattice thermal conductivity", "of": {"temperature_K": 300}, "method": {"name": "the phonons' Boltzmann equation with three-phonon, four-phonon and isotope scattering, and wave-like tunnelling between branches, on forces from r²SCAN", "program": "The DFT code, phono3py 4.13 and FourPhonon 1.3, with our own scripts for the force constants", "known_error": "In our test of r²SCAN near 300 K on 7 crystals with such strongly damped phonons, it was typically a factor of 1.4 from the measured value, and mostly too low."}, "notes": ["The crystal is taken as perfectly ordered, and any mixing of its elements on one kind of site, as in a solid solution, would usually lower the conductivity, and greatly if their masses differ widely.", "The conductivity is a mean over directions, for the perfect lattice as it is at 0 K, whether or not that survives to this temperature.", "The force constants were fitted to the forces in 70 randomly displaced supercells, with Born charges found by perturbation theory with r²SCAN.", "The strongest bonds set the cubic forces' share, which says little of a loosely held atom.", "The carriers' medians are weighted by the heat that each mode carries, and that of the free path needn't be the product of the other two. These medians follow whichever modes still carry the heat, so more scattering can raise them.", "The carriers' speed along a direction is only its part that way, and the figures that name no direction are of the mean.", "Branches are counted from the lowest at each wavevector.", "The phonons' mesh has 315 wavevectors, and a listed mode's share of the heat is that of all its equivalent wavevectors together. The modes nearest Γ also stand for the longer waves that the mesh misses, so their shares, and those of the lowest frequencies, depend on the mesh.", "Tunnelling between branches is in the conductivity, and is left out of the shares of the heat and of the medians.", "Wavevectors q are in the reciprocal axes of the conventional cell.", "The vibrations are calculated without spin–orbit coupling, which can shift them with such heavy atoms.", "The remaining notes are on the crystal's structure and ground state.", "The gap in r²SCAN is typically 20 to 30% too narrow, by our tests.", "With spin–orbit coupling a gap in r²SCAN is usually too narrow, so it needn't be nearer the real one than the gap without."], "caution": "Some of these results are doubtful; see the notes after them.", "values": {"conductivity_W_per_m_K": 0.88, "conductivity_by_axis_W_per_m_K": {"a": 0.73, "b": 0.64, "c": 1.3}, "isotopically_pure_conductivity_W_per_m_K": 0.89, "conductivity_in_100_nm_grains_W_per_m_K": 0.75, "conductivity_by_axis_within_one_100_nm_grain_W_per_m_K": {"a": 0.63, "b": 0.51, "c": 1.1}, "frequency_below_which_heat_is_carried_in_100_nm_grains_cm-1": {"50%": 31, "90%": 346}, "percent_of_heat_by_the_lowest_three_branches_in_100_nm_grains": 48, "lattice_thermal_diffusivity_mm2_per_s": 0.53, "isochoric_heat_capacity_MJ_per_m3_K": 1.66, "heat_carriers": {"median_free_path_nm": 12, "median_speed_km_per_s": 1.4, "median_lifetime_ps": 7.9, "percent_of_heat_capacity_that_carries_half_the_heat": 1.1}, "heat_carriers_along_the_best_direction": {"median_speed_km_per_s": 1.3, "median_lifetime_ps": 5.7, "percent_of_heat_capacity_that_carries_half_the_heat": 1.1}, "heat_carriers_along_the_worst_direction": {"median_speed_km_per_s": 0.93, "median_lifetime_ps": 16, "percent_of_heat_capacity_that_carries_half_the_heat": 0.23}, "frequency_below_which_heat_is_carried_cm-1": {"50%": 27, "90%": 197}, "percent_of_heat_by_frequency_cm-1": {"0 to 50": 75, "50 to 100": 11, "100 to 150": 3, "150 to 200": 1, "200 to 250": 1, "250 to 300": 0, "300 to 350": 1, "350 to 400": 3, "400 to 450": 3, "over 450": 2}, "percent_of_heat_by_branch": {"1": 17, "2": 22, "3": 17, "4": 5, "5": 4, "6": 4, "7 to 60": 31}, "modes_that_carry_the_most_heat": [{"branch": 3, "at": "q = (0, 0, 1/9)", "equivalent_wavevectors": 2, "frequency_cm-1": 21, "speed_km_per_s": 3.1, "lifetime_ps": 23, "percent_of_heat": 3.2}, {"branch": 3, "at": "q = (0, 1/5, 0)", "equivalent_wavevectors": 2, "frequency_cm-1": 14, "speed_km_per_s": 2.4, "lifetime_ps": 46, "percent_of_heat": 3.2}, {"branch": 3, "at": "q = (0, 1/5, 1/9)", "equivalent_wavevectors": 4, "frequency_cm-1": 23, "speed_km_per_s": 2.8, "lifetime_ps": 15, "percent_of_heat": 2.8}, {"branch": 2, "at": "q = (0, 1/5, 1/9)", "equivalent_wavevectors": 4, "frequency_cm-1": 14, "speed_km_per_s": 1.7, "lifetime_ps": 38, "percent_of_heat": 2.5}, {"branch": 2, "at": "q = (0, 0, 1/9)", "equivalent_wavevectors": 2, "frequency_cm-1": 9, "speed_km_per_s": 1.4, "lifetime_ps": 68, "percent_of_heat": 2.0}, {"branch": 3, "at": "q = (1/7, 0, 0)", "equivalent_wavevectors": 2, "frequency_cm-1": 23, "speed_km_per_s": 2.7, "lifetime_ps": 15, "percent_of_heat": 2.0}, {"branch": 1, "at": "q = (0, 1/5, 0)", "equivalent_wavevectors": 2, "frequency_cm-1": 7, "speed_km_per_s": 1.2, "lifetime_ps": 94, "percent_of_heat": 1.8}, {"branch": 2, "at": "q = (1/7, 1/5, 0)", "equivalent_wavevectors": 4, "frequency_cm-1": 14, "speed_km_per_s": 1.4, "lifetime_ps": 26, "percent_of_heat": 1.5}], "heat_capacity_weighted_anharmonic_linewidth_percent_of_frequency": 5.7, "cubic_forces_at_classical_thermal_displacements_percent_of_harmonic": 22, "four_phonon_percent_of_heat_carrying_phonons_scattering": 13, "tunnelling_percent_of_conductivity": 20}, "structure": {"cell": {"a": 6.37, "b": 12.135, "c": 5.972, "beta": 95.63}, "sites": [["Pb", "4e", 0.1719, 0.1444, 0.3228], ["Cd", "4e", 0.4676, 0.6514, 0.6263], ["O", "4e", 0.3518, 0.2456, 0.5933], ["Cl", "4e", 0.0892, 0.6565, 0.7091], ["Cl", "4e", 0.3792, 0.5389, 0.2353]], "relaxed_in": "r²SCAN", "starting_structure": "a calculated one from the Open Quantum Materials Database"}, "ground_state": {"method": "r²SCAN", "program": "dft", "energy_above_hull_meV_per_atom": 1, "magnetic_order": "none"}, "notes_on_the_results": {"notes": ["The conductivity would be 12% higher without four-phonon scattering, and unchanged in the relaxation-time approximation.", "Our own correction for the longest sound waves, which phono3py's mesh samples poorly, gives 11% of the conductivity.", "The grains' walls are taken to scatter every phonon. The conductivity in grains includes 0.18 W/(m K) of tunnelling, which was calculated again with the walls' scattering added to the modes' widths. The values by axis within one grain include tunnelling.", "Tunnelling isn't calculated again for the mean values without four-phonon scattering and with one isotope of each element, but is held at 0.18 W/(m K).", "By the fitted force constants, the lowest optical mode at Γ is 25 cm⁻¹, moving the atoms mostly along c, with 68% of its kinetic energy on Pb and 23% on Cd; and the lowest mode of the waves that double the cell, at q = (0, 1/2, 0), is 17 cm⁻¹, moving the atoms mostly along c, with 58% of its kinetic energy on Pb, 27% on Cd and 11% on Cl. Under 40 cm⁻¹ the fit can be off by tens of cm⁻¹, and can hide a weak instability. A mode can be low because its atoms are heavy, so these shares needn't show which atom is held most loosely.", "At 300 K its phonons are strongly damped. Heat then also shifts their frequencies, which is left out, and can change the value by a third or more.", "A separate calculation of its harmonic spectrum, by frozen waves, found no imaginary mode at its own wavevectors."]}, "run_times": {"this_property": ["Drawing of randomly displaced supercells: 1 s on 4 vCPUs (AMD EPYC).", "r²SCAN single point, 60 runs: from 10 s (80 atoms, 2 k-points) to 36 s (100 atoms, 6 k-points) on 16 vCPUs, summing to 15 min.", "r²SCAN single point, 14 runs (60 atoms, 2 k-points): 18 to 27 s each on 4 vCPUs (AMD EPYC), summing to 5.1 min.", "r²SCAN DFPT permittivity and Born charges with their ground state (20 atoms, 24 k-points, further k-points of its own for the field's response): 3.3 min on 4 vCPUs (Intel Xeon).", "phono3py and FourPhonon, phonon Boltzmann transport with three-phonon scattering and randomly sampled four-phonon processes, after a fit of force constants to given forces (20 atoms, 315 three-phonon q-points): 5.1 min on 16 vCPUs (AMD EPYC).", "Together these used 5.9 vCPU-hours."]}}